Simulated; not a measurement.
{"formula": "Rb2PdTe3O12", "space_group": "R-3m", "property": "band gap", "method": {"name": "HSE06, without phonons or spin–orbit coupling, but for the values that name the coupling", "program": "dft", "known_error": "We have no test on such crystals, and in our tests on nine compounds of Pd, Pt or Ir without moments, none an oxide, fluoride or chloride, HSE06 missed the measured gap by 0.3 eV on average, either way."}, "notes": ["If this gap lies between the filled and the empty d levels of Pd, excitations within that shell can absorb light far below it.", "HSE06's band edges were sought on its k-mesh, at points where the ground state's bands lie at or near their edges, and where its own levels pointed to a narrower gap. So a place that symmetry doesn't fix is usually taken from those bands, and is only rough.", "The change that spin–orbit coupling makes to the gap is from HSE06 made self-consistent with it.", "Coordinates of k are in the reciprocal axes of the conventional cell."], "values": {"band_gap_eV": 2.96, "gap_type": "indirect", "valence_top_at": "Γ", "conduction_bottom_at": "near k = (0.38, 0, 0.96)", "least_direct_gap_eV": 3.0, "least_direct_gap_at": "zone-boundary point k = (0.5, 0, 0.5)", "band_gap_with_spin_orbit_eV": 2.93, "least_direct_gap_with_spin_orbit_eV": 3.0}, "structure": {"cell": {"a": 7.22, "c": 17.146}, "sites": [["Rb", "6c", 0, 0, 0.3738], ["Pd", "3a", 0, 0, 0], ["Te", "9d", 0.5, 0, 0.5], ["O", "18h", 0.1309, 0.8691, 0.19], ["O", "18h", 0.137, 0.863, 0.9412]], "relaxed_in": "r²SCAN", "starting_structure": "a guess, made by putting other elements into another crystal's structure, and relaxing or resizing it with learned potentials"}, "ground_state": {"method": "r²SCAN", "program": "dft", "energy_above_hull_meV_per_atom": 0, "band_gap_eV": 1.67, "band_gap_with_spin_orbit_eV": 1.63, "magnetic_order": "none"}, "run_times": {"this_property": ["HSE06 single point with band energies, 2 runs (18 atoms): 22 s (16 k-points, bands at 2 k-points) and 42 s (50 k-points, bands at 3 k-points) on 16 vCPUs (Intel Xeon).", "HSE06+SOC single point with band energies (18 atoms, 16 k-points, bands at 2 k-points): 6.5 min on 16 vCPUs (Intel Xeon).", "Together these used 2.0 vCPU-hours."]}}